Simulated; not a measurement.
{"formula": "MnTe3", "space_group": "P2_1/c", "property": "band gap", "method": {"name": "HSE06, without phonons or spin–orbit coupling", "program": "dft", "known_error": "In our tests HSE06 left no gap in two magnets that are measured to have one of about 1 eV or more."}, "notes": ["The calculation keeps the crystal's symmetry, so it could miss a gap that needs orbitals or charges to order, or atoms to pair.", "The remaining notes are on the crystal's structure and ground state.", "r²SCAN+rVV10 can give a metal moments that are too large, or that the real one lacks, and can choose the wrong order."], "caution": "The crystal's structure or ground state is in some doubt; see the notes after the results.", "values": {"band_gap_eV": 0.0}, "structure": {"cell": {"a": 8.069, "b": 11.34, "c": 11.637, "beta": 117.85}, "sites": [["Mn", "4e", 0.0018, 0, 0.1662], ["Mn", "4e", 0.0079, 0.2278, 0.5022], ["Te", "4e", 0.2075, 0.6133, 0.2359], ["Te", "4e", 0.21, 0.6144, 0.9004], ["Te", "4e", 0.236, 0.5883, 0.5759], ["Te", "4e", 0.2702, 0.1768, 0.2436], ["Te", "4e", 0.2706, 0.1737, 0.9326], ["Te", "4e", 0.2937, 0.057, 0.5953]], "relaxed_in": "r²SCAN+rVV10", "starting_structure": "a guess, made by putting other elements into another crystal's structure, and relaxing or resizing it with learned potentials"}, "ground_state": {"method": "r²SCAN+rVV10", "program": "dft", "energy_above_hull_meV_per_atom": 56, "band_gap_eV": 0.0, "band_gap_with_spin_orbit_eV": 0.0, "magnetic_order": "antiferromagnetic"}, "notes_on_the_results": {"notes": ["The valence and conduction bands overlap, by at least 0.05 eV.", "The remaining notes are on the crystal's structure and ground state.", "Against the structure on which the magnetic orders were first compared, the lowest one's relaxation strains the crystal by up to 1.2% and shifts atoms by up to 0.12 Å."]}, "run_times": {"this_property": ["HSE06 single point with band energies, 2 runs (64 atoms, 2 k-points, bands at 3 k-points, spin-polarised): 3.9 to 4.2 min each on 32 vCPUs (Intel Xeon).", "PBEsol+U single point, 2 runs (64 atoms, 2 k-points, spin-polarised): 43 to 46 s each on 4 vCPUs (Intel Xeon).", "PBEsol+U search for the lowest filling of the orbitals (64 atoms, 2 k-points, spin-polarised, light settings): 91 s on 16 vCPUs (Intel Xeon).", "Together these used 4.8 vCPU-hours."]}}